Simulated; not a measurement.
{"film": "amorphous In–Zn oxide (In:Zn = 5:1)", "defect": "one added H", "method": "Plane-wave PAW DFT in VASP 6.6.1, with the potentials In_d, Ga_d_GW, Zn, O and H, at 450 eV, in a periodic amorphous cell of about 72 metal atoms, made self-consistent at the one k-point (¼, ¼, ¼). Each run begins with a rough one in PBEsol, which in a charged cell gives a BRMIX warning, as it starts from neutral atoms. Every run is a single point at a structure that r²SCAN relaxed in our DFT code, in a cell that a learned potential had quenched. A defect's structure is a minimum from a search about one site. It needn't be the lowest there, nor its charge the stable one. The cell has one defect for about 100 O, and a uniform background cancels any charge. Its O are matched to the perfect film's by the least movement, which also names any vacant site, and a distance from the defect is from the nearest of that site and its H. r²SCAN and LAK are meta-GGAs, and HSE06 is a screened hybrid. A shift is a core electron's binding energy, as XPS sees it, less its element's mean in the perfect cell. An initial-state shift has no hole, and is that of the depth of r²SCAN's 1s level, for the metals too. A shift with the hole comes from the cost in total energy of taking an electron from one atom's O 1s, In 3d, Ga 2p or Zn 2p shell and out of the cell, while the valence electrons relax, without spin, and the atoms and the other core electrons are held. That cost less the 1s level's depth is set against its mean over eight O, or two atoms of that metal, drawn at random from the perfect cell, and the difference is added to the initial-state shift. A defect's cell is aligned with the perfect one on the levels of the half of the atoms that lie furthest from the defect. The atoms described are any hydroxyl's O, the nearest metal to any H on metal and, where electrons are trapped, the nearby metal or pair of metals whose spheres gain most s electrons in r²SCAN. Beside an H, those must also match the metals that hold the electrons in our DFT code. If that leaves no O or no metal, the most changed one is added, which is that within 4 Å whose 1s level the defect moves most, up or down. In, Ga and Zn count as bonded to O within 2.65, 2.35 and 2.5 Å, and to H within 2.45, 2.2 and 2.25, and H to O within 1.3.", "film's_making": "The film is modelled by 7 cubic, periodic and stoichiometric cells of 174 atoms, with no surface and no hydrogen of their own. A learned potential cooled each from a melt, at 30 K/ps from 1,900 to 700 K, at no pressure. Most compositions were cooled more slowly, but those like this one then tend to crystallise. 1 more of this film's cells was dropped for beginning to crystallise. r²SCAN relaxed the cells to zero pressure, though a cube keeps a shear stress of about 1 GPa, and aged them: it put a vacancy (neutral, and +2) or a proton at each O, or a hydride beside each metal atom, relaxed, undid that and relaxed again, and kept any form that was over 0.04 eV lower with no O–O or metal–metal bond. A wider search can still find lower ones. A sputtered or ALD film isn't made so, and its structure may differ.", "known_errors": "An initial-state shift can have the wrong sign beside a defect: in our first 450 or so defects, r²SCAN's hole added 0.4 to 1.0 eV at a hydroxyl, and took 0.3 to 1.0 eV from a metal with trapped electrons, 0.2 ± 0.1 from a hydride's metal and 0.1 ± 0.2 from an O beside a vacancy. Beside a charged defect that was alone, with no free carriers, the shifts would be roughly 0.2 eV higher for each positive charge and lower for each negative one, which can be 100% of them, and that isn't added. The few drawn atoms leave the zero of the shifts with a hole unsure by about 0.04 eV, or 8% of a shift of 0.5 eV. In five defects' cells, a cutoff of 600 eV or four k-points moved r²SCAN's shifts by at most 0.01 eV, or 2% of their mean size. Between gases, such shifts were within about 5% of those of PySCF with all electrons, though each metal had only two or three gases. No larger cell was tried, and no second code has repeated a film.", "lab_check": "Against hydroxyls' measured O 1s shifts in eight crystalline hydroxides and oxyhydroxides, r²SCAN's were 14% (0.16 eV) off on average, mostly too small, which passes our bar of 25%. LAK's and HSE06's were 12% off. In amorphous InGaZnO₄, ZnGa₂O₄ and ZnAl₂O₄, seven separations of O 1s from a metal's line, less the same in that metal's own oxide, were 92% (0.23 eV) off in r²SCAN, which misses that bar, though the sources themselves scatter by 0.1 to 0.3 eV. The shifts of metal–metal bonds in GaSe and InSe had the right sign and were 33% too small, but are too few for a test. No shift at a vacancy or a hydride was checked.", "series": "XPS shifts: added H atoms in amorphous In–Zn oxide (In:Zn = 5:1)", "cell": {"name": "cell 3, site 139", "atoms_with_no_defect": "In60 Zn12 O102", "side_Å": 13.24, "film's_density_g/cm³": 6.63}, "charge": "−1", "hydrogen_is": "H on metal", "atoms_within_4_Å_of_the_defect_or_described_below,_by_their_numbers_in_this_cell,_xyz_in_Å": "H 174: 0.00 0.00 0.00; In 5: -0.08 1.72 -0.76; In 48: 0.50 0.28 1.90; O 98: 2.34 0.45 0.38; O 143: -1.57 -0.32 1.90; O 80: -1.10 0.66 -2.18; O 166: -0.56 2.20 1.38; In 50: 2.31 -0.59 -1.57; O 96: 1.68 -2.37 -0.70; O 156: 1.81 1.42 -1.91; Zn 64: -2.85 -1.10 0.58; O 167: 1.12 -1.83 2.49; Zn 65: -2.03 -0.96 -2.61; Zn 68: -2.46 1.69 2.00; O 147: -2.82 -2.01 -1.21; In 47: 0.10 -3.43 -1.64; O 139: -0.39 -2.15 -3.27; O 144: 2.39 0.71 3.05; O 107: -0.03 3.48 -1.93; In 42: 2.38 -2.98 1.18", "about_this_form": ["This form came from a search for H on metal, which usually isn't the lowest at this charge: in r²SCAN a hydroxyl beside a metal–metal bond is often lower."], "atoms": [{"line": "O 1s of atom 80", "is": "the most changed O within 4 Å", "neighbours_(and_how_many_O_each_metal_has)": "Zn at 1.92 Å (4 O), In at 2.04 Å (4 O), In at 2.04 Å (5 O)", "from_the_defect_Å": 2.53, "in_the_perfect_film": "Zn at 2.07 Å (4 O), In at 2.20 Å (5 O), In at 2.21 Å (6 O), In at 2.27 Å (5 O)", "moved_from_there_Å": 0.76, "initial-state_shift_in_r²SCAN_eV": -0.62, "of_which_the_change_from_the_perfect_film_eV": -1.07, "shift_with_the_hole_eV": {"r²SCAN": -0.5, "LAK": -0.52, "HSE06": -0.53}}, {"line": "In 3d of atom 5", "is": "the nearest metal to an H on metal", "neighbours": "O at 2.04, 2.11, 2.23 and 2.25 Å; H at 1.89 Å; nearest metal In at 3.08 Å", "from_the_defect_Å": 1.89, "in_the_perfect_film": "O at 2.09, 2.17, 2.21, 2.23, 2.29 and 2.35 Å; nearest metal In at 3.05 Å", "moved_from_there_Å": 0.48, "initial-state_shift_in_r²SCAN_eV": 0.33, "of_which_the_change_from_the_perfect_film_eV": -0.14, "shift_with_the_hole_eV": {"r²SCAN": 0.13, "LAK": 0.11, "HSE06": 0.15}}], "other_atoms_within_4_Å": {"columns": "the atom (and its neighbours), its distance from the defect in Å, its initial-state shift in r²SCAN, and the change in that from the perfect film, in eV", "rows": ["In 48 (6 O and 1 H, was 6 O) 1.98 0.47 0.46", "O 98 (In4) 2.41 -0.04 -0.26", "O 143 (In2Zn2) 2.48 -0.23 -0.18", "O 166 (In2Zn2) 2.66 0.37 -0.23", "In 50 (5 O) 2.86 0.50 -0.05", "O 96 (In3) 2.98 0.33 0.05", "O 156 (In4) 2.99 0.24 0.17", "Zn 64 (4 O) 3.11 0.16 -0.01", "O 167 (In4) 3.29 0.61 0.13", "Zn 65 (4 O) 3.44 -0.20 -0.25", "Zn 68 (5 O) 3.59 0.07 -0.03", "O 147 (InZn3) 3.67 0.05 -0.04", "In 47 (5 O) 3.80 0.11 0.11", "O 139 (In3Zn) 3.93 0.14 -0.11", "O 144 (In3Zn, was In2Zn) 3.94 0.19 0.22", "O 107 (In2Zn) 3.98 0.32 0.05", "In 42 (5 O) 3.99 0.30 0.07"]}, "initial-state_shifts_in_r²SCAN_of_the_cell's_102_O": {"mean_change_from_the_perfect_film_of_the_11_within_4_Å_eV": -0.11, "greatest_eV": {"here": 0.71, "at_the_same_sites_in_the_perfect_film": 0.75}, "number_over_+0.8_eV": {"here": 0, "at_the_same_sites_in_the_perfect_film": 0}}, "rough_addition_to_the_shifts_beside_the_defect_if_it_were_alone,_with_no_background_or_free_carriers,_as_a_point_charge_in_the_film's_calculated_static_permittivity_eV": -0.16, "mean_seconds_for_one_hole_on_16_vCPUs,_with_the_last_two_starting_from_r²SCAN's_orbitals": {"the start in PBEsol": 154, "r²SCAN": 256, "LAK": 322, "HSE06": 1720}, "run_times": ["r²SCAN ground state, with core levels and field gradients, in VASP, 2 runs (174 to 175 atoms): 604 to 610 s each on 16 vCPUs (AMD EPYC).", "single points with a core hole in r²SCAN, then LAK, then HSE06, in VASP, 2 runs (175 atoms): 2,344 to 2,563 s each on 16 vCPUs (AMD EPYC).", "LAK ground state, with core levels and field gradients, in VASP (175 atoms): 881 s on 16 vCPUs (AMD EPYC).", "HSE06 ground state, with core levels and field gradients, in VASP (175 atoms): 2,913 s on 16 vCPUs (AMD EPYC)."]}